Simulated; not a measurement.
{"series": "Knocking H, kicked with any ligands of its own, off bare Ge(100), with buckled dimers (p(2×2)), along the normal, after a modification (added HCl)", "what_changes": "the coverage, and with it the site", "about": "These values are gathered from the members' own records, and the series may have further members that aren't given here. A pair of members is compared in the methods that have both. The methods disagree on it if two put it in opposite orders, each by more than any stated margin, and it's otherwise too close to tell if one is within that margin. Signs are counted likewise. A percentage is null where the mean size is within the margin. Agreement between methods doesn't show that they're right.", "quantities": [{"quantity": "the least kick that takes it off, in eV", "methods_and_checks": ["Molecular dynamics in r²SCAN in VASP, on few k-points, with each threshold found to within 3%. Where surfaces are compared, each has one site, chosen for its few bonds to the host, and beside a foreign atom if any is. It needn't be the easiest site. A group's atoms all get the same velocity, and the threshold for a recoil of just one of them could be quite different. A sample was searched again in other functionals. Three thresholds in r²SCAN were checked against electron-beam damage. A threshold's largest part is the energy to free an atom, which was checked by 24 elements' cohesive energies, without zero-point or spin–orbit terms. In r²SCAN those are a mean of 0.36 eV (6%) off, and the differences between elements 0.51 eV (25%), of which 94% have the right sign. The three thresholds meet the marks that were set beforehand, but those differences miss theirs, of 20%, so a comparison between elemental solids is rough."], "members": [{"member": "1 in the cell, or 0.8 per nm²: H from atom 73, with 1 bond to Ge", "r²SCAN": 3.19, "PBEsol": 3.16, "RPBE": 2.95}, {"member": "2 in the cell, or 1.6 per nm²: H from atom 72, with 1 bond to Ge", "r²SCAN": 3.21}, {"member": "4 in the cell, or 3.1 per nm²: H from atom 52, with 1 bond to Ge", "r²SCAN": 3.24}, {"member": "6 in the cell, or 4.7 per nm²: H from atom 81, with 1 bond to Ge", "r²SCAN": 3.29, "PBEsol": 3.28, "RPBE": 3.01}], "agreement": {"margin": 0.3, "all methods": {"on_each_member's_sign": {"agree": 2, "disagree": 0}, "on_each_pair's_order": {"agree": 0, "disagree": 0, "too_close_to_tell": 1}}, "PBEsol against r²SCAN": {"on_each_member's_sign": {"agree": 2, "disagree": 0}, "on_each_pair's_order": {"agree": 0, "disagree": 0, "too_close_to_tell": 1}, "mean_difference": -0.02, "mean_absolute_difference_as_percent_of_the_mean_size": 0.6, "mean_absolute_difference_in_changes_between_members_as_percent_of_their_mean_size": null}, "RPBE against r²SCAN": {"on_each_member's_sign": {"agree": 2, "disagree": 0}, "on_each_pair's_order": {"agree": 0, "disagree": 0, "too_close_to_tell": 1}, "mean_difference": -0.26, "mean_absolute_difference_as_percent_of_the_mean_size": 8.0, "mean_absolute_difference_in_changes_between_members_as_percent_of_their_mean_size": null}}}, {"quantity": "the frozen removal energy, in eV", "methods_and_checks": ["In VASP, on few k-points. The energy to take the kicked atoms far away with every atom frozen, theirs and the slab's, as single points on the r²SCAN structure. The slab and the free atoms are each neutral, and each the lowest that a few starting spins led to. The other methods start from r²SCAN's electronic states, and only rVV10 has long-range dispersion. Nothing relaxes, so it's more than a desorption energy. It can't be measured."], "members": [{"member": "1 in the cell, or 0.8 per nm²: H from atom 73, with 1 bond to Ge", "r²SCAN": 3.14, "r²SCAN+rVV10": 3.15, "PBEsol": 3.1, "RPBE": 2.91, "HSE06": 3.12}, {"member": "2 in the cell, or 1.6 per nm²: H from atom 72, with 1 bond to Ge", "r²SCAN": 3.15, "r²SCAN+rVV10": 3.16, "PBEsol": 3.12, "RPBE": 2.92, "HSE06": 3.13}, {"member": "4 in the cell, or 3.1 per nm²: H from atom 52, with 1 bond to Ge", "r²SCAN": 3.17, "r²SCAN+rVV10": 3.18, "PBEsol": 3.15, "RPBE": 2.94, "HSE06": 3.14}, {"member": "6 in the cell, or 4.7 per nm²: H from atom 81, with 1 bond to Ge", "r²SCAN": 3.25, "r²SCAN+rVV10": 3.27, "PBEsol": 3.24, "RPBE": 3.01, "HSE06": 3.23}], "agreement": {"margin": 0.1, "all methods": {"on_each_member's_sign": {"agree": 4, "disagree": 0}, "on_each_pair's_order": {"agree": 0, "disagree": 0, "too_close_to_tell": 6}}, "r²SCAN+rVV10 against r²SCAN": {"on_each_member's_sign": {"agree": 4, "disagree": 0}, "on_each_pair's_order": {"agree": 1, "disagree": 0, "too_close_to_tell": 5}, "mean_difference": 0.0125, "mean_absolute_difference_as_percent_of_the_mean_size": 0.4, "mean_absolute_difference_in_changes_between_members_as_percent_of_their_mean_size": null}, "PBEsol against r²SCAN": {"on_each_member's_sign": {"agree": 4, "disagree": 0}, "on_each_pair's_order": {"agree": 1, "disagree": 0, "too_close_to_tell": 5}, "mean_difference": -0.025, "mean_absolute_difference_as_percent_of_the_mean_size": 0.8, "mean_absolute_difference_in_changes_between_members_as_percent_of_their_mean_size": null}, "RPBE against r²SCAN": {"on_each_member's_sign": {"agree": 4, "disagree": 0}, "on_each_pair's_order": {"agree": 0, "disagree": 0, "too_close_to_tell": 6}, "mean_difference": -0.233, "mean_absolute_difference_as_percent_of_the_mean_size": 7.3, "mean_absolute_difference_in_changes_between_members_as_percent_of_their_mean_size": null}, "HSE06 against r²SCAN": {"on_each_member's_sign": {"agree": 4, "disagree": 0}, "on_each_pair's_order": {"agree": 1, "disagree": 0, "too_close_to_tell": 5}, "mean_difference": -0.0225, "mean_absolute_difference_as_percent_of_the_mean_size": 0.7, "mean_absolute_difference_in_changes_between_members_as_percent_of_their_mean_size": null}}}]}